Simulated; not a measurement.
{"reaction": "ZrFCl3 → ZrCl3 + F", "what": "Loss of F from trichlorofluorozirconium as a radical, in the gas", "about": "Each species is calculated as one uncharged molecule in vacuum, in its lowest form found, whatever its form in a real solid, liquid or vapour. Molecules are chosen to fill series, and some have never been made.", "series": ["Loss of F from MFCl3 as a radical, in the gas", "Loss of X from ZrCl3X as a radical, in the gas", "Loss of F from ZrFZ3 as a radical, in the gas", "Loss of F from ZrFₙCl₄₋ₙ as a radical, in the gas"], "method": {"program": "The DFT code, in Gaussian basis sets, with all electrons and scalar relativity (X2C).", "structures": "Shapes, conformers and spins were searched with the learned potential OrbMol-v2. The lowest few of each spin were then relaxed in PBE0-D3(BJ), which also gave the harmonic vibrations. That used x2c-TZVPPall on C and H, and the energies' basis on other atoms.", "energies": "Single points on those structures, each with a search for lower electronic states, in x2c-TZVPPall (quadruple zeta from K on) with added diffuse functions, and with no counterpoise correction. Open shells are unrestricted, and so is a singlet where that lowers it. Each species has the spin that is lowest in ωB97M-V, which is the main method. ωB97M(2) is a double hybrid. Its second-order term can fail badly for a partly filled d shell, above all in the first row.", "CCSD(T)": "On restricted Hartree–Fock orbitals, in x2c-TZVPPall, plus MP2's change on going to x2c-QZVPPall with added diffuse functions. Hf to Hg instead have cc-pwCVTZ-PP and cc-pwCVQZ-PP, with core potentials. The valence is correlated, with any shells just under it, and the rest is frozen. It isn't extrapolated to a complete basis.", "thermal_terms": "An ideal gas at 1 bar, of rigid rotors with PBE0-D3(BJ)'s unscaled harmonic vibrations. The entropy of modes under about 100 cm⁻¹ is damped by Grimme's formula. Only one conformer counts, so entropies and free energies of floppy molecules are rough. All the methods share these terms, and the spin–orbit shift.", "charges_and_bond_orders": "Intrinsic charges and spin populations come from the DFT code's own form of intrinsic atomic orbitals, and bond orders are Wiberg–Mayer indices in similar orbitals.", "spin_orbit_coupling": "Its shift is that of self-consistent two-component PBE0, in a triple-zeta basis with spin–orbit core potentials on heavy atoms. A light degenerate radical has its first-order lowering instead, and a free F, Cl or Br atom has its hydride's shift plus that lowering (an atom's from the DFT code's built-in PBE atom)."}, "check_against_measurements": "This reaction counts as unchecked, as the check had too few cases like it. On 30 measured transition metals' bond enthalpies (nearly all to F, Cl or methyl, and none of them to Zr or Hf), ωB97M-V is off by a mean of 18 kJ/mol (4.8%), and passes the marks that were set beforehand.", "check_of_the_search": "Of 139 random reactions that were searched again, with 2.5 times the effort and other random starts, 0 of 263 species and 2 of 32 saddles came out over 4 kJ/mol lower. The largest fall in a barrier was 41 kJ/mol (13%). The reaction enthalpies moved by a mean of 0.1 kJ/mol (0.04%). That leaves out 1 whose repeat hadn't ended.", "products_less_reactants": {"enthalpy_at_298_K_kJ_per_mol": {"ωB97M-V": 629.7, "PBE0-D3(BJ)": 619.1, "r²SCAN-D4": 634.6, "ωB97M(2)": 628.4, "CCSD(T)": 627.3}, "agreement": "The 5 values agree on its sign. They span 15 kJ/mol, or 2% of ωB97M-V's.", "its_parts_kJ_per_mol": {"ωB97M-V electronic energy": 634.8, "spin–orbit shift": -1.8, "PBE0-D3(BJ) zero-point energy": -6.5, "heating to 298 K": 3.3}, "PBE0-D3(BJ)_entropy_at_298_K_J_per_mol_K": 135, "ωB97M-V_Gibbs_energy_at_1_bar_kJ_per_mol": {"298 K": 589, "500 K": 562, "700 K": 536}, "D3(BJ)_dispersion's_part_of_PBE0's_value_kJ_per_mol": 3.3}, "the_broken_bond_in_PBE0-D3(BJ)": {"ligand": "F", "distances_Å": {"Zr–F": 1.873}, "bond_order": 0.9, "relaxed_force_constant_N_per_m": 425, "ligand's_intrinsic_charge_e": -0.45, "ligand's_Bader_charge_e": -0.67, "electronic_energy_to_part_the_unrelaxed_fragments_kJ_per_mol": 646, "their_relaxation_afterwards_kJ_per_mol": {"the rest": -22, "the ligand": 0}}, "ceilings_on_the_rate": {"method": "A rough ceiling, as no path was searched: the equilibrium constant, times the rate at which the two products would rejoin if every collision of hard spheres 5 Å across did so, and at most kT/h. A barrier to rejoining, a change of spin or the need to line up makes the real rate lower, perhaps by powers of ten. It's the forward rate alone, in the high-pressure limit, so a small molecule at a reactor's pressure can be far slower, and a surface far faster. The rates aren't checked against measurements, and an error of 10 kJ/mol changes one 8-fold at 300 °C. The methods share their entropies, whose error can be tenfold too, and isn't in the spread.", "200 °C": {"log10_of_the_rate_per_s": {"ωB97M-V": -52.5, "PBE0-D3(BJ)": -51.4, "r²SCAN-D4": -53.1, "ωB97M(2)": -52.4, "CCSD(T)": -52.3}, "spread_across_methods_in_powers_of_ten": 1.7, "in_ωB97M-V": {"set_by": "the products' parting", "ΔH_kJ_per_mol": 630, "log10_of_the_prefactor_of_exp(−ΔH/RT)_per_s": 17.0}}, "300 °C": {"log10_of_the_rate_per_s": {"ωB97M-V": -40.4, "PBE0-D3(BJ)": -39.5, "r²SCAN-D4": -40.9, "ωB97M(2)": -40.3, "CCSD(T)": -40.2}, "spread_across_methods_in_powers_of_ten": 1.4, "in_ωB97M-V": {"set_by": "the products' parting", "ΔH_kJ_per_mol": 630, "log10_of_the_prefactor_of_exp(−ΔH/RT)_per_s": 17.0}}, "400 °C": {"log10_of_the_rate_per_s": {"ωB97M-V": -32.0, "PBE0-D3(BJ)": -31.1, "r²SCAN-D4": -32.3, "ωB97M(2)": -31.9, "CCSD(T)": -31.8}, "spread_across_methods_in_powers_of_ten": 1.2, "in_ωB97M-V": {"set_by": "the products' parting", "ΔH_kJ_per_mol": 630, "log10_of_the_prefactor_of_exp(−ΔH/RT)_per_s": 16.9}}}, "species": [{"species": "ZrFCl3", "name": "trichlorofluorozirconium", "formula": "Cl3FZr", "spin": "singlet", "starts_relaxed": {"by the learned potential": 16, "by DFT, until clearly higher": 3}, "in_PBE0-D3(BJ)": {"bonds_to_the_centre": [{"ligand": "F", "count": 1, "distances_Å": {"Zr–F": 1.873}, "bond_order": 0.9, "relaxed_force_constant_N_per_m": 425, "ligand's_intrinsic_charge_e": -0.45}, {"ligand": "Cl", "count": 3, "distances_Å": {"Zr–Cl": 2.323}, "bond_order": 1.04, "relaxed_force_constant_N_per_m": 248, "ligand's_intrinsic_charge_e": -0.34}], "angles_degrees": {"Cl–Zr–Cl": [110], "Cl–Zr–F": [109]}, "centre's_charge_e": {"intrinsic": 1.46, "Bader": 2.48}, "dipole_moment_D": 0.0, "highest_filled_level_eV": -9.69, "orbital_gap_eV": 7.22, "zero_point_energy_kJ_per_mol": 15.1, "entropy_at_298_K_J_per_mol_K": 365, "strongest_harmonic_infrared_bands_[cm⁻¹,km/mol]": [[107, 5], [144, 10], [389, 13], [427, 261], [688, 147]], "atoms_Å": "Zr 0.000 0.000 0.000; F 0.447 -1.816 0.102; Cl 0.100 0.685 -2.217; Cl 1.509 1.228 1.271; Cl -2.152 0.305 0.821"}}, {"species": "ZrCl3", "name": "zirconium trichloride", "formula": "Cl3Zr", "spin": "doublet", "⟨S²⟩_in_ωB97M-V": 0.751, "starts_relaxed": {"by the learned potential": 16, "by DFT, until clearly higher": 5}, "in_PBE0-D3(BJ)": {"bonds_to_the_centre": [{"ligand": "Cl", "count": 3, "distances_Å": {"Zr–Cl": 2.327}, "bond_order": 1.03, "relaxed_force_constant_N_per_m": 235, "ligand's_intrinsic_charge_e": -0.36}], "angles_degrees": {"Cl–Zr–Cl": [120]}, "centre's_charge_e": {"intrinsic": 1.07, "Bader": 1.92}, "centre's_intrinsic_spin_population": 1.05, "dipole_moment_D": 0.0, "highest_filled_level_eV": -6.25, "orbital_gap_eV": 3.61, "zero_point_energy_kJ_per_mol": 8.6, "entropy_at_298_K_J_per_mol_K": 342, "strongest_harmonic_infrared_bands_[cm⁻¹,km/mol]": [[423, 245]], "atoms_Å": "Zr 0.000 0.000 0.000; Cl 0.529 -2.262 0.126; Cl -2.108 0.664 -0.728; Cl 1.581 1.598 0.600"}}, {"species": "F", "name": "fluorine atom", "formula": "F", "smiles": "[F]", "spin": "doublet", "⟨S²⟩_in_ωB97M-V": 0.752}], "run_times": ["search over shapes, conformers and spins, with the learned potential OrbMol-v2, 2 runs (4 to 5 atoms): 11 to 19 s each on 4 vCPUs (AMD EPYC).", "PBE0-D3(BJ) relaxations and vibrations, in the DFT code, 3 runs (1 to 5 atoms): 4 to 356 s each on 4 vCPUs (AMD EPYC).", "single points in four functionals, with PBE0's charges and bond orders, in the DFT code, 3 runs (1 to 5 atoms): 3 to 59 s each on 4 vCPUs (AMD EPYC).", "PBE0 single points without and with spin–orbit coupling, in the DFT code, 3 runs (2 to 5 atoms): 3 to 27 s each on 4 vCPUs (AMD EPYC).", "CCSD(T) in a triple-zeta basis, and MP2 in a quadruple-zeta one, in the DFT code, 2 runs (4 to 5 atoms): 23 to 82 s each on 8 vCPUs (AMD EPYC).", "CCSD(T) in a triple-zeta basis, and MP2 in a quadruple-zeta one, in the DFT code (1 atoms): 4 s on 4 vCPUs (AMD EPYC).", "PBE0-D3(BJ) single points of the two unrelaxed fragments, in the DFT code (4 atoms): 18 s on 4 vCPUs (AMD EPYC)."]}